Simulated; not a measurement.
{"formula": "K5PuO6", "space_group": "C2/m", "property": "effective masses", "method": {"name": "r²SCAN without spin–orbit coupling or phonons, as the bare bands' conductivity masses, averaged over each edge's carriers at 300 K", "program": "The DFT code and BoltzTraP2 26.3.1"}, "notes": ["A carrier's mass is the harmonic mean over directions.", "The distance to the next band is the least at one k-point, among the states within 0.1 eV of the edge.", "A density-of-states mass is that of one band with both spins which would hold as many carriers.", "The moments are held in their order, which a real crystal may have lost at 300 K. Another order, even of nearly the same energy, can halve or double a heavy mass.", "Values are capped at 50 mₑ. A heavier mass is only rough, and the interpolation's noise can make it far too light.", "In reality an actinide's 5f bands are much changed by spin–orbit coupling and by correlation, which are left out, so the figures for any edge that is made of them are only a rough guide.", "Coordinates of k are in the reciprocal axes of the conventional cell.", "The remaining notes are on the crystal's structure and ground state.", "A partly filled 5f shell has several states in r²SCAN, and a calculation can end in one that is up to 0.1 eV per atom above the lowest, with another gap and another ranking of the magnetic orders.", "r²SCAN puts the filled 5f levels of plutonium too high and the empty ones too low, so the real gap may be much wider than r²SCAN's, as it was by 1.5 to 2 eV in our tests of three dioxides.", "With spin–orbit coupling a gap in r²SCAN is usually too narrow, so it needn't be nearer the real one than the gap without.", "r²SCAN can choose the wrong magnetic order, or give one to a crystal that really has none."], "caution": "Some of these results are doubtful; see the notes after them.", "structure": {"cell": {"a": 6.493, "b": 11.094, "c": 6.332, "beta": 110.58}, "sites": [["K", "2a", 0, 0, 0], ["K", "4g", 0, 0.3298, 0], ["K", "4h", 0, 0.1659, 0.5], ["Pu", "2d", 0, 0.5, 0.5], ["O", "4i", 0.3138, 0, 0.6942], ["O", "8j", 0.1946, 0.3711, 0.7008]], "relaxed_in": "r²SCAN", "starting_structure": "a calculated one from the Alexandria database"}, "values": {"electron_mass_mₑ": 32, "electron_masses_by_direction_mₑ": {"at 4° from [10−1]": 21, "at 2° from [101]": 30, "along b": "over 50"}, "electron_density_of_states_mass_mₑ": 17, "effective_density_of_conduction_states_at_300_K_per_cm3": 1.8e+21, "conduction_bottom_at": "Γ", "distance_to_the_next_conduction_band_of_its_spin_eV": 0.0, "distance_to_the_conduction_bottom_of_the_other_spin_eV": 0.16, "hole_mass_mₑ": 11, "hole_masses_by_direction_mₑ": {"at 8° from a": 8.8, "along b": 9.1, "at 8° from the normal to the ab plane": 26}, "hole_density_of_states_mass_mₑ": 9.3, "effective_density_of_valence_states_at_300_K_per_cm3": 7.1e+20, "valence_top_at": "zone-boundary point k = (0, 0, 0.5)", "distance_to_the_next_valence_band_of_its_spin_eV": 0.0, "distance_to_the_valence_top_of_the_other_spin_eV": 0.06}, "ground_state": {"method": "r²SCAN", "program": "dft", "energy_above_hull_meV_per_atom": 0, "magnetic_order": "ferromagnetic", "kind_of_order_is_decided_in_this_method": false}, "notes_on_the_results": {"notes": ["Electrons, whose edge lies at Γ: 20.8 mₑ at 4° from [10−1], 30.3 at 2° from [101] and 74 along b, with a harmonic mean of 31.7. Their density-of-states mass, that of one band with both spins which would hold as many carriers as all their valleys do, is 17.4 mₑ. At the edge's own wavevector, the next band of its spin lies 0.05 eV higher. Among the states within 0.1 eV of the edge, that vertical distance falls to zero. The other spin's edge lies about 0.16 eV higher.", "HSE06 puts the valence top at zone-boundary point k = (0, 1, 0.5), so the holes' masses may differ from these.", "The remaining notes are on the crystal's structure and ground state.", "The ground state's moments on plutonium are the spins alone, without the orbital moments that spin–orbit coupling brings. The real moments on plutonium, and their order, may be quite different, or they may vanish.", "The magnetic order is undecided, since the lowest states are too close to rank with confidence."], "on_the_method": {"known_error": "We have no test on magnets or on bands as narrow as its electrons' and holes', whose masses depend strongly on the functional, and whose real carriers often hop as small polarons."}}, "run_times": {"this_property": ["r²SCAN single point with band energies, 5 runs (12 atoms, 192 k-points, spin-polarised): from 21 s (bands at 1 k-point) to 42 s (bands at 320 k-points) on 16 vCPUs (AMD EPYC), summing to 2.8 min.", "BoltzTraP2, band interpolation and Boltzmann transport (12 atoms, 20 bands, 351 irreducible k-points): 10 s on 4 vCPUs (Intel Xeon).", "Together these used 45 vCPU-minutes."]}}